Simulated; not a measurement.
{"formula": "YbAs", "space_group": "Fm-3m", "property": "relaxed structure and ground state", "method": {"name": "PBE", "program": "VASP 6.6.1", "in_general": "The crystal is relaxed with density functional theory in VASP, a plane-wave PAW code, using PBE, a GGA functional, with spin. DFT starts from a learned potential's guess (PET-MAD or PET-OMat) where that lies near the starting structure, and from the starting structure too where the guess goes far. A few collinear magnetic orders are tried wherever a moment survives, and the relaxation keeps the starting symmetry unless such an order lowers it. All this is at 0 K, for perfectly ordered crystals, without zero-point energy, spin–orbit coupling, a Hubbard U or long-range dispersion forces. VASP gives the energies, forces and stresses, and our own optimiser moves the atoms and the cell, with the stress corrected for the finite cutoff."}, "notes": ["Yb's 4f electrons are in the valence. Functionals often place such levels poorly, and we haven't tested PBE on them."], "values": {"volume_Å3_per_atom": 24.51, "density_g_per_cm3": 8.4, "formation_energy_eV_per_atom": -1.135, "band_gap_eV": 0.0, "magnetic_order": "none"}, "structure": {"cell": {"a": 5.809}, "sites": [["Yb", "4a", 0, 0, 0], ["As", "4b", 0.5, 0.5, 0.5]], "relaxed_in": "PBE", "starting_structure": "a measured one from the Crystallography Open Database", "before_relaxation": {"space_group": "Fm-3m", "cell": {"a": 5.698}, "sites": [["Yb", "4a", 0, 0, 0], ["As", "4b", 0.5, 0.5, 0.5]]}}, "measured": ["Measured at an unlisted temperature: a = 5.698 Å (Wyckoff, Crystal Structures, volume 1, 1963; COD 9008770). The relaxed volume is 6.0% larger."], "notes_on_the_results": {"notes": ["Relaxed YbAs: space group Fm-3m, 2 atoms in the primitive cell, 24.51 Å³ per atom, 8.40 g/cm³", "Neighbours: Yb has 6 As at 2.90 Å [YbAs₆ octahedron]. As has 6 Yb at 2.90 Å.", "Formation energy: −1.135 eV per atom, from fcc Yb (space group Fm-3m) and grey As (space group R-3m).", "Magnetism: no moments. No lower state came from starting with parallel spins.", "Band gap (PBE): none, so it is a metal. The density of states at the Fermi level, averaged over about 0.1 eV, is 1.65 per eV per atom."]}, "run_times": {"this_calculation": ["VASP, PBE single point, 3 runs (2 atoms, light settings): from 12 s (9×9×9 k-mesh) to 22 s (9×9×9 k-mesh, spin-polarised) on 16 vCPUs, summing to 48 s.", "The learned potential PET-OMat, finite-difference Hessian to precondition DFT's relaxation, 2 runs (2 atoms): 8 to 12 s each on 4 vCPUs.", "VASP, PBE relaxation, 2 runs (2 atoms, 2 steps): 21 s (1,024 k-points) and 26 s (13×13×13 k-mesh) on 16 vCPUs (AMD EPYC).", "VASP, PBE single point with band energies (2 atoms, 1,024 k-points, bands at 96 k-points): 15 s on 16 vCPUs (Intel Xeon).", "Together these used 31 vCPU-minutes."]}}